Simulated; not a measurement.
{"formula": "Sc5SiTe4", "space_group": "I4/m", "property": "surface energy and work function", "of": {"face": "(0 0 1)", "termination": "Sc5SiTe4, with Sc5SiTe4 at 2.89 Å beneath it as cut"}, "method": {"name": "r²SCAN on a slab", "program": "dft", "known_error": "In our r²SCAN tests on four faces of Fe and Ni, work functions were 0.25 to 1.0 eV too low, and Fe's mean surface energy matched measurement; other magnets' are untested."}, "notes": ["The slab was started in the crystal's magnetic order, and no other was tried at the face.", "The surface stress is rough: in our test on one face of a metal, it went from 0.8 to 1.9 N/m with the mesh and the thickness.", "The cut breaks 9.4 Sc–Te (2.91 Å) and 2.3 Sc–Si (2.89 Å) bonds per nm², for the two new faces together.", "The slab is bare and stoichiometric. A learned potential (PET-OMat) chose its cut and starting positions, from which r²SCAN relaxed it. A reconstruction may have been missed, and no other thickness was tried.", "The values leave out spin–orbit coupling."], "caution": "The crystal's structure or ground state is in some doubt; see the notes after the results.", "values": {"surface_energy_J_per_m2": 0.45, "work_function_eV": 3.38, "tensile_surface_stress_averaged_over_directions_N_per_m": 1.6, "outer_atoms_move_out_from_slab_middle_A": {"Te": 0.24, "Sc": {"least": -0.39, "greatest": -0.2}, "Si": -0.08}}, "structure": {"cell": {"a": 9.244, "c": 5.775}, "sites": [["Sc", "2a", 0, 0, 0], ["Sc", "8h", 0.2337, 0.408, 0], ["Si", "2b", 0, 0, 0.5], ["Te", "8h", 0.0932, 0.6948, 0]], "relaxed_in": "r²SCAN", "starting_structure": "a calculated one from the Alexandria database", "slab": {"atoms": 40, "thickness_A": 11.5, "surface_cell": {"a": 9.24, "b": 9.24, "gamma": 90.0}}}, "ground_state": {"method": "r²SCAN", "program": "dft", "energy_above_hull_meV_per_atom": 23, "magnetic_order": "ferromagnetic", "kind_of_order_is_decided_in_this_method": false}, "notes_on_the_results": {"notes": ["The remaining notes are on the crystal's structure and ground state.", "The magnetic order is undecided, since the lowest states are too close to rank with confidence. DFT often gives a metal weak moments that the real one lacks, so this one's may not be real."]}, "run_times": {"this_property": ["The learned potential PET-OMat, first guess at the structure, which DFT may not use (10 atoms): 10 s on 4 vCPUs (AMD EPYC).", "The learned potential PET-OMat, screening and relaxations of candidate slabs, 3 runs (at most 96 atoms): from 38 s (1 face) to 2.9 min (14 faces) on 16 vCPUs (AMD EPYC), summing to 4.7 min.", "r²SCAN relaxation in a fixed cell, 4 runs (spin-polarised, cell with vacuum): from 60 s (20 atoms, 49 k-points, 5 steps) to 26 min (60 atoms, 14 k-points, 5 steps) on 16 vCPUs (AMD EPYC), summing to 36 min.", "r²SCAN single point, 8 runs (spin-polarised): from 30 s (10 atoms, 10×10×10 k-mesh) to 5.8 min (60 atoms, 30 k-points, cell with vacuum) on 16 vCPUs (AMD EPYC), summing to 17 min.", "Together these used 15 vCPU-hours.", "These runs were for 4 cuts of its faces together."]}}